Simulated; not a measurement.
{"formula": "Rb2PaW3O12", "space_group": "R-3m", "property": "plasma frequency and Fermi velocity", "method": {"name": "r²SCAN", "program": "The DFT code and BoltzTraP2 26.3.1", "known_error": "In our tests on 28 metals, its plasma frequencies missed the measured ones by 13% in the median and were mostly too high, most of all in the magnets Fe and FeSn, at 1.7 and 2.6 times the measured."}, "notes": ["BoltzTraP2 interpolated the bands from 198 irreducible k-points. The sums over the Fermi surface are at 300 K, without spin–orbit coupling. The plasma frequency is Drude's, unscreened. All electrons are taken to have one mean free path λ, which isn't calculated. Correlations that make electrons heavier are left out.", "In reality an actinide's 5f bands are much changed by spin–orbit coupling and by correlation, which are left out, so these figures are only a rough guide wherever those bands reach the Fermi level.", "The remaining notes are on the crystal's structure and ground state.", "Few compounds of Pa have been made, so a missing competing phase is likelier than usual."], "values": {"plasma_frequency_eV": 1.85, "rms_fermi_velocity_1e5_m_per_s": 2.6, "resistivity_times_mean_free_path_1e-16_ohm_m2": 38.9, "lowest_plasma_frequency_eV": 1.74, "highest_plasma_frequency_eV": 2.06, "resistivity_times_mean_free_path_along_best_axis_1e-16_ohm_m2": 30.5, "resistivity_times_mean_free_path_along_worst_axis_1e-16_ohm_m2": 45.1}, "structure": {"cell": {"a": 7.341, "c": 18.838}, "sites": [["Rb", "6c", 0, 0, 0.373], ["Pa", "3a", 0, 0, 0], ["W", "9d", 0.5, 0, 0.5], ["O", "18h", 0.1222, 0.8778, 0.1787], ["O", "18h", 0.1405, 0.8595, 0.934]], "relaxed_in": "r²SCAN", "starting_structure": "a calculated one from the Alexandria database"}, "ground_state": {"method": "r²SCAN", "program": "dft", "energy_above_hull_meV_per_atom": 46, "magnetic_order": "none"}, "notes_on_the_results": {"notes": ["The plasma frequency is 1.74 eV in the ab plane and 2.06 along c, with a root mean square of 1.85. On their own k-mesh, these sums have 0.32 states per eV and atom at the Fermi level.", "The resistivity times λ is 45.1 × 10⁻¹⁶ Ω m² in the ab plane and 30.5 along c, with a harmonic mean of 38.9.", "The remaining notes are on the crystal's structure and ground state.", "The ground state's Fermi level lies about 0.2 eV above a gap of about 2.5 eV, with 1 electron between them for every 18 atoms."]}, "run_times": {"this_property": ["r²SCAN single point with band energies, 5 runs (18 atoms, 196 k-points): from 7 s (bands at 40 k-points) to 42 s (bands at 320 k-points) on 16 vCPUs, summing to 2.1 min.", "BoltzTraP2, band interpolation and Boltzmann transport, 3 runs (18 atoms, 5 bands): from 2 s (40 irreducible k-points) to 2 s (198 irreducible k-points) on 4 vCPUs (AMD EPYC), summing to 6 s.", "Together these used 34 vCPU-minutes."]}}